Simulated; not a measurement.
{"formula": "VPd4Cu", "space_group": "Pmmm", "property": "magnetic moments under pressure", "method": {"name": "r²SCAN, from cells of slightly less and more volume with the shape and atoms relaxed, at 0 K", "program": "dft", "known_error": "In our tests of r²SCAN on three strongly magnetic metals, the net moment's fall with pressure was within 12% of the measured one in two of them, but three times too small in YFe₂, and in 29 crystals whose d ln m/d ln V was 1 or more, another meta-GGA found no magnetic order in half, and typically differed by a factor of two in the rest."}, "notes": ["The remaining notes are on the crystal's structure and ground state.", "r²SCAN can give a metal moments that are too large, or that the real one lacks, and can choose the wrong order."], "values": {"log_moment_slope_with_log_volume": 2.56, "hydrostatic_bulk_modulus_GPa": 176}, "structure": {"cell": {"a": 2.74, "b": 3.813, "c": 8.132}, "sites": [["V", "1a", 0, 0, 0], ["Pd", "2q", 0, 0, 0.3362], ["Pd", "2t", 0.5, 0.5, 0.1639], ["Cu", "1h", 0.5, 0.5, 0.5]], "relaxed_in": "r²SCAN", "starting_structure": "a calculated one from the Alexandria database"}, "ground_state": {"method": "r²SCAN", "program": "dft", "energy_above_hull_meV_per_atom": 32, "magnetic_order": "antiferromagnetic"}, "notes_on_the_results": {"notes": ["With 2% less and more volume (steps of 0.02 in ln V), and the shape and atoms relaxed, in the same magnetic order, the pressure changes by +3.71 and −3.33 GPa, which is a bulk modulus of 176 GPa. Each 1% of volume changes a by 0.36%, b by 0.29% and c by 0.35%.", "The integral of the spin density's size, which is 0.33 μB per atom, changes by −5.26% when squeezed and by +4.98% when stretched, so d ln m/d ln V is 2.56."]}, "run_times": {"this_property": ["r²SCAN relaxation in a fixed cell, 8 runs (12 atoms, 486 k-points, spin-polarised): from 20 s (1 step) to 98 s (4 steps) on 16 vCPUs, summing to 6.0 min."]}}